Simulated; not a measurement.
{"formula": "Pa2NpO7", "space_group": "R-3m", "property": "relaxed structure and formation energy", "method": {"name": "r²SCAN", "program": "dft", "known_error": "On compounds of Pa to Cm in our tests, with or without rVV10, it missed over 50 measured formation enthalpies by 0.07 to 0.08 eV per atom and 147 volumes by 2.2% on average."}, "notes": ["A learned potential took the relaxation's first steps, and DFT finished it. No distortion of lower symmetry was looked for, except any that an order of spins or orbitals brings, so the crystal may be unstable against one.", "The values with spin–orbit coupling rest on a further run, with no atom moved and the spins started along c. All the others leave it out. With Pa to Cm we haven't tested the coupling's effect on the formation energy against measurement, and it can differ much between functionals and between programs.", "The hull is built from a list of measured and predicted phases of these elements, in the same method. Most of those were relaxed by a learned potential and then loosely by DFT, which in a few left the potential's cell as it was.", "In our tests the cohesive energies of Th to Cm missed by up to 1 eV per atom.", "A label such as O1 counts that element's sites, in the structure's order.", "The formation energy is relative to tetragonal Pa, α-Np and O₂ molecules.", "Our list of phases has no other structure of this formula, so none was compared.", "Few compounds of Pa have been made, so a missing competing phase is likelier than usual.", "A partly filled 5f shell has several states in r²SCAN, and a calculation can end in one that is up to 0.1 eV per atom above the lowest, with another gap and another ranking of the magnetic orders.", "The moments on neptunium are the spins alone, without the orbital moment, which opposes the spin and is usually as large or larger. The real moments on neptunium, and their order, may be quite different, or they may vanish.", "Protactinium and neptunium have no stable isotopes, so this crystal is radioactive.", "r²SCAN can choose the wrong magnetic order, or give one to a crystal that really has none."], "caution": "Some of these results are doubtful; see the notes after them.", "values": {"formation_energy_eV_per_atom": -3.799, "energy_above_hull_meV_per_atom": 1, "cohesive_energy_eV_per_atom": 7.5, "band_gap_eV": 1.14, "gap_is_direct": true, "least_direct_gap_eV": 1.14, "density_g_per_cm3": 9.96, "volume_Å3_per_atom": 13.52, "magnetic_order": "ferromagnetic", "kind_of_order_is_decided_in_this_method": false, "net_moment_μB_per_formula_unit": 3.0, "formation_energy_with_spin_orbit_eV_per_atom": -3.815, "band_gap_with_spin_orbit_eV": 1.09, "dimensions_of_bonding": 3, "is_polar": false, "nearest_neighbours_Å": {"Pa–O": 2.09, "Np–O": 2.3}, "neighbours": {"Pa": "8 O at 2.09 to 2.38 Å [PaO₈ cube]", "Np": "8 O (2 at 2.30 and 6 at 2.37 Å) [NpO₈ cube]", "O1": "2 Pa at 2.09 Å (180° apart)", "O2": "1 Np at 2.30 Å and 3 Pa at 2.38 Å", "O3": "3 Pa at 2.26 Å", "O4": "1 Pa at 2.35 Å and 3 Np at 2.37 Å"}, "shortest_distances_of_other_pairs_Å": {"Pa–Np": 3.85, "Pa–Pa": 3.86, "Np–Np": 3.86}, "lowest_mixture_of_other_formulas": [{"formula": "Pa2O5", "space_group": "R-3m", "share_of_atoms": 0.7, "formation_energy_eV_per_atom": -3.848, "structure_is_from": "our own calculations"}, {"formula": "NpO2", "space_group": "Fm-3m", "share_of_atoms": 0.3, "formation_energy_eV_per_atom": -3.689, "structure_is_from": "the Materials Project"}], "energy_above_that_mixture_meV_per_atom": 1}, "structure": {"cell": {"a": 3.865, "c": 31.356}, "sites": [["Pa", "6c", 0, 0, 0.4334], ["Np", "3a", 0, 0, 0], ["O", "3b", 0, 0, 0.5], ["O", "6c", 0, 0, 0.0733], ["O", "6c", 0, 0, 0.2211], ["O", "6c", 0, 0, 0.3584]], "relaxed_in": "r²SCAN", "before_relaxation": {"source": "a calculated one from the Alexandria database", "space_group": "R-3m", "cell": {"a": 3.863, "c": 31.574}, "sites": [["Pa", "6c", 0, 0, 0.4334], ["Np", "3a", 0, 0, 0], ["O", "3b", 0, 0, 0.5], ["O", "6c", 0, 0, 0.0733], ["O", "6c", 0, 0, 0.2206], ["O", "6c", 0, 0, 0.3578]]}}, "notes_on_the_results": {"notes": ["Through its 8 O, Pa shares edges with 6 Pa and 3 Np, and a corner with 1 Pa. Through its 8 O, Np shares edges with 6 Pa and 6 Np.", "The relaxed crystal is itself among the listed phases, one from Alexandria.", "The magnetic order is undecided, since the lowest states are too close to rank with confidence.", "The band gap is direct, at the zone-boundary point k = (0.5, 0, 0.5). Both edges of the gap belong to the majority spin. The valence bands are as high at the zone-boundary point k = (0, 0.5, 1), to within 0.01 eV. r²SCAN puts the filled 5f levels of neptunium too high and the empty ones too low, so the real gap may be much wider than r²SCAN's, as it was by 1.5 to 2 eV in our tests of three dioxides. Here k is in the reciprocal axes of the conventional cell."]}, "run_times": {"relaxation_and_ground_state": ["The learned potential PET-OMat, first guess at the structure, which DFT may not use (10 atoms): 6 s on 4 vCPUs (AMD EPYC).", "r²SCAN single point, 11 runs: from 11 s (10 atoms, 64 k-points, light settings) to 67 s (10 atoms, 432 k-points, spin-polarised) on 4 vCPUs (Intel Xeon), summing to 5.8 min.", "r²SCAN single point, 5 runs (spin-polarised): from 12 s (20 atoms, 196 k-points) to 55 s (40 atoms, 64 k-points, light settings) on 16 vCPUs, summing to 2.5 min.", "r²SCAN relaxation (10 atoms, 100 k-points, spin-polarised, 9 steps): 73 s on 4 vCPUs (Intel Xeon).", "r²SCAN single point with band energies (10 atoms, 392 k-points, bands at 60 k-points, spin-polarised): 12 s on 16 vCPUs (AMD EPYC).", "r²SCAN single point with band energies, 2 runs (10 atoms, spin-polarised): 33 s (64 k-points, bands at 14 k-points) and 46 s (392 k-points, bands at 22 k-points) on 4 vCPUs (Intel Xeon).", "r²SCAN+SOC single point with band energies (10 atoms, 64 k-points, bands at 14 k-points): 71 s on 4 vCPUs (Intel Xeon).", "Together these used 81 vCPU-minutes."]}}